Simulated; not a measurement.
{"formula": "Ca3FeCl8", "space_group": "C222", "property": "relaxed structure and formation energy", "method": {"name": "r²SCAN+U+rVV10 (U = 2.5 eV on Fe)", "program": "dft", "known_error": "On oxides and halides with a U in our tests, it missed measured formation enthalpies by 0.03 eV per atom and volumes by 2% on average. Its competing phases and elements may have used any of our builds. Put on one zero, their energies agreed within 0.13 meV per atom in nine of ten, but about one magnetic run in fifty ended in another state."}, "notes": ["A learned potential took the relaxation's first steps, and DFT finished it. No distortion of lower symmetry was looked for, except any that an order of spins or orbitals brings, so the crystal may be unstable against one.", "The hull is built from a list of measured and predicted phases of these elements, in the same method. Most of those were relaxed by a learned potential and then loosely by DFT, which in a few left the potential's cell as it was.", "The energies of the metals with a U, and of O₂, F₂ and Cl₂, each have a shift that is fitted to measured formation enthalpies.", "A label such as Ca1 counts that element's sites, in the structure's order.", "The formation energy is relative to fcc Ca, Fe's fitted energy and Cl₂'s fitted energy.", "Our list of phases has no other structure of this formula, so none was compared.", "In our tests on five chlorides and bromides, the gap in r²SCAN with a U was up to 1.5 eV too narrow.", "r²SCAN+U+rVV10 can choose the wrong magnetic order, or give one to a crystal that really has none."], "caution": "Some of these results are doubtful; see the notes after them.", "values": {"formation_energy_eV_per_atom": -2.309, "energy_above_hull_meV_per_atom": 46, "band_gap_eV": 3.4, "gap_is_direct": false, "least_direct_gap_eV": 3.44, "density_g_per_cm3": 2.3, "volume_Å3_per_atom": 27.65, "magnetic_order": "ferromagnetic", "kind_of_order_is_decided_in_this_method": false, "net_moment_μB_per_formula_unit": 4.0, "dimensions_of_bonding": 3, "is_polar": false, "nearest_neighbours_Å": {"Fe–Cl": 2.46, "Ca–Cl": 2.71}, "neighbours": {"Ca1": "6 Cl (2 at 2.72 and 4 at 2.73 Å) [CaCl₆ octahedron, angles 83 to 97°]", "Ca2": "6 Cl (2 at 2.71 and 4 at 2.72 Å) [CaCl₆ octahedron, angles 79 to 98°]", "Fe": "6 Cl (2 at 2.46 and 4 at 2.55 Å) [FeCl₆ octahedron]", "Cl1": "3 Ca at 2.72 Å", "Cl2": "1 Fe at 2.46 Å and 2 Ca at 2.71 Å", "Cl3": "1 Fe at 2.55 Å and 2 Ca at 2.72 and 2.73 Å"}, "shortest_distances_of_other_pairs_Å": {"Ca–Fe": 3.84, "Ca–Ca": 3.93}, "lowest_mixture_of_other_formulas": [{"formula": "CaCl2", "space_group": "Pbca", "share_of_atoms": 0.75, "formation_energy_eV_per_atom": -2.734, "structure_is_by_analogy": true}, {"formula": "FeCl2", "space_group": "C2/m", "share_of_atoms": 0.25, "formation_energy_eV_per_atom": -1.217, "structure_is_from": "the Materials Project"}], "energy_above_that_mixture_meV_per_atom": 46}, "structure": {"cell": {"a": 7.595, "b": 11.363, "c": 7.688}, "sites": [["Ca", "2a", 0, 0, 0], ["Ca", "4k", 0.25, 0.25, 0.7468], ["Fe", "2d", 0, 0, 0.5], ["Cl", "4g", 0, 0.2391, 0], ["Cl", "4h", 0, 0.2164, 0.5], ["Cl", "8l", 0.2367, 0.0106, 0.7339]], "relaxed_in": "r²SCAN+U+rVV10 (U = 2.5 eV on Fe)", "before_relaxation": {"source": "a calculated one from the Alexandria database", "space_group": "C222", "cell": {"a": 7.711, "b": 11.806, "c": 7.749}, "sites": [["Ca", "2a", 0, 0, 0], ["Ca", "4k", 0.25, 0.25, 0.7449], ["Fe", "2d", 0, 0, 0.5], ["Cl", "4g", 0, 0.2326, 0], ["Cl", "4h", 0, 0.2108, 0.5], ["Cl", "8l", 0.2312, 0.0162, 0.7311]]}}, "notes_on_the_results": {"notes": ["Another state ties with parallel spins, which are shown by convention.", "The lowest orders that were compared lie within 1 meV per magnetic atom of each other, so in this method the crystal would order only below about 10 K, if at all, unless other pairs of spins couple more strongly.", "Through its 6 Cl, Ca1 shares edges with 4 Ca and 2 Fe. Through its 6 Cl, Ca2 shares edges with 2 Ca and 2 Fe, and corners with 4 Ca (Ca–Cl–Ca 164 to 175°). Through its 6 Cl, Fe shares edges with 6 Ca.", "The CaCl₂ in the mixture lies 10 meV per atom below a measured form, which is in space group Pnnm (COD 1011280).", "The magnetic order is undecided, since the lowest states are too close to rank with confidence.", "The gap depends on the order: in r²SCAN+U+rVV10 and on the same k-points, another state, with opposed spins and no net moment, has a gap that is 0.08 eV wider.", "Occupations of the d shells' natural orbitals, out of 1 for each spin, with U = 2.5 eV on Fe: Fe, majority 1.00 × 5 and minority 0.99, 0.14, 0.08, 0.03 × 2.", "The electrons with a U may settle in several states, and this is the lowest that a search found in this cell.", "The band gap is indirect, from the zone-boundary point k = (0.5, 0.5, 0.5) to the zone-boundary point k = (0, 1, 0). Both edges of the gap belong to the minority spin. The least direct gap within one spin lies at a point near k = (0.64, 0, 0.5). Here k is in the reciprocal axes of the conventional cell."]}, "run_times": {"relaxation_and_ground_state": ["The learned potential PET-OMat, first guess at the structure, which DFT may not use (12 atoms): 11 s on 4 vCPUs (Intel Xeon).", "r²SCAN+U+rVV10 single point, 10 runs (12 atoms): from 12 s (36 k-points, light settings) to 22 s (48 k-points, spin-polarised, light settings) on 4 vCPUs (Intel Xeon), summing to 3.0 min.", "r²SCAN+U+rVV10 single point, 7 runs (spin-polarised): from 10 s (24 atoms, 18 k-points, light settings) to 37 s (24 atoms, 64 k-points) on 16 vCPUs (Intel Xeon), summing to 2.2 min.", "r²SCAN+U+rVV10 search for the lowest filling of the orbitals, 2 runs (12 atoms, 8 k-points, spin-polarised, light settings): 19 to 41 s each on 4 vCPUs (Intel Xeon).", "r²SCAN+U+rVV10 relaxation (12 atoms, 36 k-points, spin-polarised, 6 steps): 13 s on 16 vCPUs (Intel Xeon).", "r²SCAN+U+rVV10 single point with band energies, 3 runs (12 atoms, 128 k-points, spin-polarised): from 14 s (bands at 10 k-points) to 32 s (bands at 56 k-points) on 16 vCPUs (Intel Xeon), summing to 72 s.", "Together these used 74 vCPU-minutes."]}}